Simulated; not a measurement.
{"formula": "La4AlSnO", "space_group": "Cmcm", "property": "electric field gradients and quadrupole couplings", "method": {"name": "r²SCAN", "program": "dft", "known_error": "In our tests on 74 crystals, none a known magnet or with a U, 83 quadrupole couplings lay typically 10% from the measured ones, but small ones can be far off, and in four salts with nearly degenerate d orbitals Fe's Mössbauer splittings were mostly 1.6 to 3 times too large."}, "notes": ["The gradients are for atoms at rest. Vzz is the tensor's principal value of largest size. A coupling is the size of eQVzz/h, for the isotope's tabulated quadrupole moment Q (Stone, IAEA, INDC(NDS)-0833, 2021). A site's number counts its element's sites in the structure's order.", "Spin–orbit coupling is left out, which can move the gradients at and beside Sn. In our tests it moved some heavy elements' by next to nothing, and Bi's in Bi₂Se₃ by over half.", "The gradients are those of the magnetic state, whose order, uneven filling of the orbitals or slight distortion can give a site a gradient or an asymmetry that the structure's symmetry forbids. Where it makes a site's atoms differ, the largest is given. An NQR line leaves out the hyperfine field of that order, which would split it."], "caution": "Some of these results are doubtful; see the notes after them.", "values": {"sites": {"La1": {"Vzz_1e21_V_per_m2": 11.5, "asymmetry": 0.2, "isotope": "139La", "quadrupole_coupling_size_MHz": 57.2, "highest_NQR_line_MHz": 12.2}, "La2": {"Vzz_1e21_V_per_m2": -3.8, "asymmetry": 0.54, "isotope": "139La", "quadrupole_coupling_size_MHz": 18.9, "highest_NQR_line_MHz": 3.93}, "La3": {"Vzz_1e21_V_per_m2": -15.4, "asymmetry": 0.69, "isotope": "139La", "quadrupole_coupling_size_MHz": 76.6, "highest_NQR_line_MHz": 15.6}, "Al": {"Vzz_1e21_V_per_m2": -0.76, "asymmetry": 0.7, "Vzz_axis": "along b (towards a neighbouring La)", "isotope": "27Al", "quadrupole_coupling_size_MHz": 2.71, "highest_NQR_line_MHz": 0.754}, "Sn": {"Vzz_1e21_V_per_m2": -5.69, "asymmetry": 0.8}, "O": {"Vzz_1e21_V_per_m2": 3.32, "asymmetry": 0.01, "isotope": "17O", "quadrupole_coupling_size_MHz": 2.06, "highest_NQR_line_MHz": 0.617}}}, "structure": {"cell": {"a": 6.862, "b": 17.553, "c": 6.857}, "sites": [["La", "4c", 0, 0.0624, 0.25], ["La", "4c", 0, 0.4213, 0.25], ["La", "8d", 0.25, 0.25, 0], ["Al", "4c", 0, 0.8824, 0.25], ["Sn", "4c", 0, 0.6111, 0.25], ["O", "4c", 0, 0.2723, 0.25]], "relaxed_in": "r²SCAN", "starting_structure": "a calculated one from the Alexandria database"}, "ground_state": {"method": "r²SCAN", "program": "dft", "energy_above_hull_meV_per_atom": 83, "magnetic_order": "ferromagnetic", "kind_of_order_is_decided_in_this_method": false}, "notes_on_the_results": {"notes": ["By Löwdin's projections, Al's p orbital along the axis of Vzz holds 0.81 electrons, and the two across it 0.83 each on average. These counts move charge from anions to cations, so they compare only between sites with like neighbours, and to about 0.03 electron. In our tests an imbalance of under 0.2 electron followed the gradient poorly.", "At La1, La2, La3, Sn and O, a coarser mesh of k-points may change the gradient by up to a quarter, or by 0.04 × 10²¹ V/m² where it is small.", "The remaining notes are on the crystal's structure and ground state.", "The magnetic order is undecided, since a rougher run with opposed spins, which are slight within the atomic spheres, ended near or below parallel spins and wasn't followed up. DFT often gives a metal weak moments that the real one lacks, so this one's may not be real."]}, "run_times": {"this_property": ["r²SCAN single point with electric field gradients, 2 runs (14 atoms, spin-polarised): 84 s (200 k-points) and 1.9 min (480 k-points) on 16 vCPUs (Intel Xeon).", "r²SCAN single point (14 atoms, 200 k-points, spin-polarised): 2.1 min on 16 vCPUs (Intel Xeon).", "Together these used 86 vCPU-minutes."]}}